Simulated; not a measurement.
{"formula": "Ba2IF3", "space_group": "P-3m1", "property": "Bader charges", "method": {"name": "r²SCAN, with Bader's analysis of the density", "program": "our DFT code", "known_error": "In our tests on over 100 crystals, our DFT code's and VASP's mean charges of an element differed by 0.01 e in the median, and by about 0.3 e at most, in perchlorates, where our DFT code's match a calculation with all the electrons."}, "notes": ["A Bader charge is not an oxidation state: in a salt it's usually smaller, and in an alloy it also counts how the atoms share the space.", "Our own script averages the atoms' charges, and gives any maximum of the density on a bond between two like atoms of a non-metal or metalloid to those atoms.", "The values leave out spin–orbit coupling.", "The remaining notes are on the crystal's structure and ground state.", "The gap of a halide in r²SCAN is typically 25 to 35% too narrow, by our tests.", "With spin–orbit coupling a gap in r²SCAN is usually too narrow, so it needn't be nearer the real one than the gap without."], "structure": {"cell": {"a": 4.491, "c": 8.164}, "sites": [["Ba", "2d", "1/3", "2/3", 0.3201], ["I", "1a", 0, 0, 0], ["F", "1b", 0, 0, 0.5], ["F", "2d", "1/3", "2/3", 0.6474]], "relaxed_in": "r²SCAN", "starting_structure": "a calculated one from the Open Quantum Materials Database"}, "values": {"mean_charges_e": {"Ba": 1.66, "I": -0.77, "F": -0.85}, "mean_basin_volumes_Å3": {"Ba": 24.4, "I": 50.0, "F": 14.6}}, "ground_state": {"method": "r²SCAN", "program": "our DFT code", "energy_above_hull_meV_per_atom": 22, "magnetic_order": "none"}, "run_times": {"this_property": ["Our DFT code, r²SCAN single point with Bader charges (6 atoms, 375 k-points): 10 s on 4 vCPUs (Intel Xeon)."]}}